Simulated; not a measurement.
{"formula": "RbNi(CN)2Br", "space_group": "I4/mmm", "property": "phonon spectrum", "method": {"name": "harmonic phonons by finite displacements in r²SCAN", "program": "Our DFT code for the forces and phonopy 4.13 for the interpolation, with our own scripts for the force constants and sums", "known_error": "In our tests of r²SCAN, 11 of 136 crystals with a measured structure had an imaginary mode, and in 7 crystals whose lowest mode was at 20i to 73i cm⁻¹, VASP's lay within 9 cm⁻¹ of it."}, "notes": ["The force constants are from frozen waves at 6 distinct wavevectors, on a superlattice that is at least 14 Å across.", "Its magnetic state has less symmetry than its space group, as has any distortion that comes with it, which can split modes, and where it makes two kinds of one named point, the softer is listed.", "The LO–TO splitting is from Born charges and ε∞ found by perturbation theory in our DFT code with PBEsol+U, on the crystal as relaxed in PBEsol+U, with a U of 6.2 eV on Ni, so the longitudinal modes and the highest frequency are less sure than the rest.", "The zone's boundary is listed only where a wave doubles the cell.", "The dispersion's lines are in the reciprocal axes of the conventional cell, and run from Γ up to the wave that doubles the primitive cell. A point with * is interpolated, which is least sure for the lowest branches, and can make a real mode imaginary. At ζ = 0 the longitudinal modes have their shift for that direction. The moments make some equivalent directions unlike. Each line is only one of those, and its indices don't say which.", "A negative frequency is an imaginary one.", "Wavevectors q are in the reciprocal axes of the conventional cell.", "The remaining notes are on the crystal's structure and ground state.", "r²SCAN can choose the wrong magnetic order, or give one to a crystal that really has none."], "caution": "Some of these results are doubtful; see the notes after them.", "structure": {"cell": {"a": 7.068, "c": 11.517}, "sites": [["Rb", "4d", 0, 0.5, 0.25], ["Ni", "2a", 0, 0, 0], ["Ni", "2b", 0, 0, 0.5], ["C", "8h", 0.183, 0.183, 0], ["N", "8h", 0.2992, 0.2992, 0], ["Br", "4e", 0, 0, 0.2714]], "relaxed_in": "r²SCAN", "starting_structure": "a calculated one from the Materials Project"}, "values": {"has_imaginary_modes": true, "most_imaginary_frequency_cm-1": -18, "most_imaginary_at": "Γ", "highest_frequency_cm-1": 2233, "optical_frequencies_at_gamma_cm-1": [-18, -7, 22, 23, 23, 47, 47, 74, 74, 76, 89, 89, 118, 151, 162, 162, 185, 250, 250, 256, 262, 262, 280, 352, 362, 362, 426, 466, 466, 479, 486, 522, 524, 582, 582, 2197, 2197, 2206, 2233], "frequencies_at_zone_boundary_cm-1": {"q = (0, 0, 1)": [-16, 21, 21, 22, 35, 35, 40, 53, 53, 60, 66, 77, 77, 89, 89, 126, 141, 160, 160, 185, 250, 250, 262, 262, 271, 281, 352, 361, 361, 426, 466, 466, 477, 486, 522, 524, 582, 582, 2197, 2197, 2205, 2231], "q = (1/2, 1/2, 0)": [-16, 18, 38, 50, 50, 56, 59, 62, 63, 70, 71, 76, 97, 97, 120, 121, 144, 160, 163, 200, 200, 204, 206, 246, 281, 281, 362, 362, 394, 431, 475, 483, 483, 484, 513, 526, 576, 576, 2197, 2198, 2215, 2226], "q = (1/2, 0, 1/2)": [9, 13, 28, 40, 46, 50, 60, 64, 74, 77, 81, 84, 89, 111, 145, 152, 162, 162, 177, 177, 182, 199, 222, 227, 268, 282, 364, 378, 379, 425, 457, 475, 484, 510, 516, 523, 570, 584, 2192, 2204, 2210, 2228]}, "dispersion_cm-1": {"(ζ, 0, 0)": {"ζ = 0": [-18, -7, 0, 0, 0, 22, 23, 23, 47, 57, 74, 74, 76, 89, 101, 118, 151, 162, 162, 185, 250, 256, 256, 262, 263, 280, 353, 362, 362, 426, 466, 473, 479, 486, 522, 524, 582, 582, 2197, 2201, 2206, 2233], "ζ = 1/2*": [-18, 22, 26, 36, 41, 53, 60, 64, 75, 76, 84, 85, 88, 119, 142, 145, 162, 162, 177, 178, 181, 199, 222, 227, 268, 282, 364, 378, 379, 425, 457, 475, 483, 510, 516, 523, 570, 584, 2192, 2204, 2210, 2228], "ζ = 7/12*": [-18, 25, 26, 41, 44, 49, 64, 65, 74, 77, 81, 84, 86, 119, 128, 142, 156, 161, 179, 182, 192, 197, 229, 230, 267, 283, 364, 377, 378, 425, 458, 475, 481, 512, 514, 523, 571, 584, 2193, 2203, 2210, 2228], "ζ = 1": [-16, 21, 21, 22, 35, 35, 40, 53, 53, 60, 66, 77, 77, 89, 89, 126, 141, 160, 160, 185, 250, 250, 262, 262, 271, 281, 352, 361, 361, 426, 466, 466, 477, 486, 522, 524, 582, 582, 2197, 2197, 2205, 2231]}, "(ζ, ζ, 0)": {"ζ = 0": [-18, -7, 0, 0, 0, 22, 23, 23, 47, 57, 74, 74, 76, 89, 101, 118, 151, 162, 162, 185, 250, 256, 256, 262, 263, 280, 353, 362, 362, 426, 466, 473, 479, 486, 522, 524, 582, 582, 2197, 2201, 2206, 2233], "ζ = 1/4*": [-17, 10, 24, 31, 36, 44, 54, 55, 66, 68, 80, 86, 90, 95, 118, 144, 149, 163, 174, 187, 193, 217, 237, 238, 267, 282, 362, 371, 379, 427, 468, 473, 477, 509, 517, 519, 578, 579, 2197, 2197, 2212, 2229], "ζ = 1/2": [-16, 18, 38, 50, 50, 56, 59, 62, 63, 70, 71, 76, 97, 97, 120, 121, 144, 160, 163, 200, 200, 204, 206, 246, 281, 281, 362, 362, 394, 431, 475, 483, 483, 484, 513, 526, 576, 576, 2197, 2198, 2215, 2226]}, "(0, 0, ζ)": {"ζ = 0": [-7, 0, 0, 0, 22, 23, 23, 35, 47, 47, 74, 74, 87, 89, 89, 118, 162, 162, 167, 185, 250, 250, 262, 262, 272, 280, 353, 362, 362, 426, 466, 466, 479, 486, 522, 524, 582, 582, 2197, 2197, 2206, 2233], "ζ = 1/2*": [-12, 12, 13, 22, 31, 31, 33, 46, 49, 49, 75, 75, 76, 89, 89, 115, 161, 161, 161, 185, 250, 250, 262, 262, 271, 281, 352, 362, 362, 426, 466, 466, 478, 486, 522, 524, 582, 582, 2197, 2197, 2205, 2232], "ζ = 1": [-16, 21, 21, 22, 35, 35, 40, 53, 53, 60, 66, 77, 77, 89, 89, 126, 141, 160, 160, 185, 250, 250, 262, 262, 271, 281, 352, 361, 361, 426, 466, 466, 477, 486, 522, 524, 582, 582, 2197, 2197, 2205, 2231]}}, "density_of_states": {"bin_width_cm-1": 200, "percent_of_modes": [47, 20, 21, 0, 0, 0, 0, 0, 0, 0, 4, 6], "percent_imaginary": 2.2}, "mean_frequency_cm-1": null, "zero_point_energy_meV_per_atom": null, "vibrational_entropy_J_per_K_mol_atoms": null, "isochoric_heat_capacity_J_per_K_mol_atoms": null}, "ground_state": {"method": "r²SCAN", "program": "our DFT code", "energy_above_hull_meV_per_atom": 178, "magnetic_order": "antiferromagnetic"}, "notes_on_the_results": {"notes": ["Those differ slightly, which adds to the error of any difference between the runs, and can by itself fail a check.", "There are imaginary modes at 3 of the 6 wavevectors that were calculated. The lowest calculated mode is 18i cm⁻¹ at Γ. It has 68% of its kinetic energy on Rb and 16% on Br, and moves the atoms mostly along c. Rb moves furthest. So the crystal would probably distort at 0 K, unless zero-point motion prevents it. Heat can make such a structure stable, which harmonic phonons can't show.", "The optical frequencies at Γ are without the shift of the longitudinal modes, which takes none above the highest.", "The sums over the modes don't count as values, since they need every mode to be real. With every imaginary mode, which is 2.2% of all, taken as a real one of the same size, the sums over the zone give a mean frequency of 420 cm⁻¹, a zero-point energy of 78.1 meV per atom, and at 298 K an entropy of 31.3 and a heat capacity of 19.6 J/(K·mol of atoms). The lowest gap in the spectrum runs from 283 to 352 cm⁻¹.", "The forces are those of its calculated antiferromagnetic order at 0 K.", "The remaining notes are on the crystal's structure and ground state.", "Without a U, the gap in r²SCAN of a compound with moments on an open d shell can be several times too narrow."]}, "run_times": {"this_property": ["Our DFT code, r²SCAN single point, 112 runs (spin-polarised): from 27 s (28 atoms, 64 k-points) to 2.2 min (56 atoms, 32 k-points) on 16 vCPUs, summing to 2.4 h.", "Our DFT code, PBEsol+U single point, 3 runs (28 atoms, 25 k-points, spin-polarised): 22 to 41 s each on 4 vCPUs (AMD EPYC), summing to 86 s.", "Our DFT code, PBEsol+U single point (28 atoms, 64 k-points, spin-polarised): 18 s on 16 vCPUs (AMD EPYC).", "Our DFT code, PBEsol+U search for the lowest filling of the orbitals (28 atoms, 4 k-points, spin-polarised, light settings): 35 s on 4 vCPUs (AMD EPYC).", "Our DFT code, PBEsol+U single point (28 atoms, 25 k-points, spin-polarised): 73 s on 4 vCPUs (AMD EPYC).", "Our DFT code, PBEsol+U single point (28 atoms, 25 k-points, spin-polarised): 2.5 min on 16 vCPUs (AMD EPYC).", "Our DFT code, PBEsol+U relaxation (28 atoms, 25 k-points, spin-polarised, 5 steps): 20 s on 16 vCPUs (AMD EPYC).", "Our DFT code, PBEsol+U single point with band energies, 3 runs (28 atoms, 64 k-points, spin-polarised): from 23 s (bands at 22 k-points) to 40 s (bands at 56 k-points) on 16 vCPUs (AMD EPYC), summing to 94 s.", "Our DFT code, PBEsol+U DFPT permittivity and Born charges with their ground state (28 atoms, 30 k-points, further k-points of its own for the field's response, spin-polarised): 1.7 min on 16 vCPUs (AMD EPYC).", "phonopy, phonon spectrum and thermal properties from given force constants (14 atoms): 14 s on 4 vCPUs (Intel Xeon).", "phonopy, phonon density of states from given force constants (14 atoms): 3 s on 4 vCPUs (AMD EPYC).", "phonopy, phonon dispersion from given force constants (14 atoms): 2 s on 4 vCPUs (Intel Xeon).", "Together these used 40 vCPU-hours."]}}